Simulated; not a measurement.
{"formula": "Fr2NaScF6", "space_group": "Fm-3m", "property": "refractive index and optical absorption", "method": {"name": "r²SCAN with spin–orbit coupling, by independent particles, with the shift that would give HSE06's gap without the coupling, and without excitons, local fields or phonons", "program": "dft", "known_error": "In our tests it missed 15 measured gaps of compounds of Tl, Pb or Bi by 0.4 eV on average, mostly too low, and eight refractive indices were 4% too high."}, "notes": ["Each transition is smeared by 0.1 eV, which limits how well an onset is placed.", "The onsets rest on HSE06's gap, which is too narrow in such halides, and leave out excitons, which lower a real edge and so take back part of that error. In our tests on five, that gap lay from 1.5 eV under the measured edge of absorption to 0.3 above it.", "The remaining notes are on the crystal's structure and ground state.", "Nearly all the compounds of Fr from which the hull is built are copies of like elements' compounds, so a missing competing phase is likelier than usual.", "The gap of a halide in r²SCAN is typically 25 to 35% too narrow, by our tests.", "With spin–orbit coupling a gap in r²SCAN is usually too narrow, so it needn't be nearer the real one than the gap without."], "structure": {"cell": {"a": 8.962}, "sites": [["Fr", "8c", 0.25, 0.25, 0.25], ["Na", "4a", 0, 0, 0], ["Sc", "4b", 0.5, 0.5, 0.5], ["F", "24e", 0.2725, 0, 0]], "relaxed_in": "r²SCAN", "starting_structure": "a guess, made by putting other elements into another crystal's structure, with its cell estimated from like compounds, by learned potentials and a fit to DFT's volumes"}, "values": {"refractive_index_at_long_wavelengths": 1.56, "electronic_permittivity": 2.43, "refractive_index_at_589_nm": 1.57, "abbe_number": 77, "onset_of_direct_absorption_at_1_per_μm_eV": 8.35, "onset_above_band_gap_eV": 0.04, "onset_of_direct_absorption_at_10_per_μm_eV": 8.57, "direct_absorption_at_589_nm_per_μm": 0, "efficiency_of_an_ideal_solar_cell_0.5_μm_thick_by_direct_absorption_percent": 0.0}, "ground_state": {"method": "r²SCAN", "program": "dft", "energy_above_hull_meV_per_atom": 0, "magnetic_order": "none"}, "notes_on_the_results": {"notes": ["Every transition is moved up by 1.25 eV, which without the coupling would make the least direct gap 8.76 eV, as in HSE06. The coupling narrows r²SCAN's least direct gap by 0.45 eV, to 7.05 eV, which the shift makes 8.31 eV. The band gap is taken as 8.31 eV too, since the change in r²SCAN's would leave the one in HSE06 at 8.32 eV, above that direct gap.", "Up to 15 eV, the mean ε₂, smoothed by 0.1 eV, has peaks of 2.8 at 9.4 eV, 4.7 at 11.5 eV and 3.2 at 13.9 eV.", "Without the coupling, by the same functional and shift, absorption would reach 1 per μm at 8.76 eV, which is 0.02 eV above its band gap of 8.74 eV; the index at 589 nm would be 1.57; the Abbe number would be 80.2; a film's efficiency would be 0.0%.", "HSE06's own gap with the coupling is 8.14 eV, where this spectrum takes 8.31."]}, "run_times": {"this_property": ["r²SCAN single point (10 atoms, 4×4×4 k-mesh): 7 s on 4 vCPUs (Intel Xeon).", "HSE06 single point with band energies (10 atoms, 3×3×3 k-mesh, bands at 5 k-points): 8 s on 16 vCPUs (AMD EPYC).", "r²SCAN+SOC single point with band energies (10 atoms, 4×4×4 k-mesh, with a search for the band edges over many further k-points): 31 s on 16 vCPUs (Intel Xeon).", "r²SCAN+SOC single point with independent-particle optics (10 atoms, 5×5×5 k-mesh, 30×30×30 k-mesh for the optics, 100 empty bands): 33 min on 32 vCPUs (Intel Xeon).", "r²SCAN single point with independent-particle optics (10 atoms, 5×5×5 k-mesh, 30×30×30 k-mesh for the optics, 50 empty bands): 71 s on 16 vCPUs (AMD EPYC).", "r²SCAN single point with independent-particle optics (10 atoms, 5×5×5 k-mesh, 50 empty bands, k·p interpolation between the k-points): 96 s on 4 vCPUs (Intel Xeon).", "Together these used 18 vCPU-hours."]}}